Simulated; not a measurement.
{"formula": "La3Ga3Al2SnO14", "space_group": "P321", "property": "refractive index and optical absorption", "method": {"name": "r²SCAN by independent particles, moved to HSE06's gap, without excitons, local fields, phonons or spin–orbit coupling", "program": "dft", "known_error": "In our tests on 54 crystals with direct gaps over 1.2 eV, it missed the refractive index measured below the gap by 3% on average, while Abbe numbers were about a quarter too high, and absorption near the edge was often only half the measured."}, "notes": ["r²SCAN misplaces the f levels of La, so the transitions from or to them are unreliable.", "The remaining notes are on the crystal's structure and ground state.", "The gap in r²SCAN is typically 20 to 30% too narrow, by our tests."], "structure": {"cell": {"a": 8.248, "c": 5.129}, "sites": [["La", "3e", 0.4299, 0, 0], ["Ga", "3f", 0.7525, 0, 0.5], ["Al", "2d", "1/3", "2/3", 0.4638], ["Sn", "1a", 0, 0, 0], ["O", "2d", "1/3", "2/3", 0.8024], ["O", "6g", 0.0857, 0.2286, 0.7603], ["O", "6g", 0.1529, 0.6877, 0.3126]], "relaxed_in": "r²SCAN", "starting_structure": "a calculated one from the Materials Project"}, "values": {"refractive_index_at_long_wavelengths": 1.85, "electronic_permittivity": 3.43, "refractive_index_at_589_nm": 1.88, "birefringence_at_long_wavelengths": 0.0, "birefringence_at_589_nm": 0.001, "abbe_number": 47, "onset_of_direct_absorption_at_1_per_μm_eV": 5.74, "onset_above_band_gap_eV": 0.21, "onset_of_direct_absorption_at_10_per_μm_eV": 6.26, "direct_absorption_at_589_nm_per_μm": 0, "efficiency_of_an_ideal_solar_cell_0.5_μm_thick_by_direct_absorption_percent": 0.0}, "ground_state": {"method": "r²SCAN", "program": "dft", "energy_above_hull_meV_per_atom": 17, "magnetic_order": "none"}, "notes_on_the_results": {"notes": ["Every transition is moved up by 1.05 eV, which makes the least direct gap 5.65 eV, as in HSE06. The band gap in HSE06 is 5.54 eV, and without phonons nothing is absorbed between the two.", "The transition across r²SCAN's least direct gap, at Γ, is weak: its Kane energy 2|p|²/m is 0.63 eV, as a mean over polarisations (0.00 across c and 1.9 along c). The first transition at that point whose mean Kane energy is 1 eV or more lies 0.10 eV higher.", "The polarisations' onsets lie close together: their spread, from where one reaches 1 per μm to where all do, is 0.06 eV.", "Up to 13 eV, the mean ε₂, smoothed, has peaks of 2.6 at 7.2 eV and 4.9 at 9.2 eV.", "The onsets share the error of HSE06's gap. In our tests on crystals other than halides to which it gave 4 to 6 eV, HSE06 missed 14 measured band gaps by 0.4 eV on average, nearly always too narrow, and 28 edges of absorption by as much, either way."]}, "run_times": {"this_property": ["HSE06 single point with band energies (23 atoms, 36 k-points, bands at 4 k-points): 33 s on 16 vCPUs (AMD EPYC).", "r²SCAN single point with independent-particle optics, 2 runs (23 atoms, 72 k-points): 35 s (1 k-point for the optics, 79 empty bands) and 8.5 min (103 empty bands) on 4 vCPUs (AMD EPYC).", "Together these used 45 vCPU-minutes."]}}